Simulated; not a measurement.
{"formula": "SnF3", "space_group": "Fm-3m", "property": "surface energy and band edges", "of": {"face": "(1 1 1)", "termination": "half a plane of Sn, with 3 F at 1.37 Å beneath it as cut"}, "method": {"name": "r²SCAN on a slab", "program": "dft"}, "notes": ["The cut leaves half of one plane on each side, and a face that ends in a whole plane can have very different values.", "The cut breaks 9.1 Sn–F (2.37 Å) bonds per nm², for the two new faces together.", "The slab is bare and stoichiometric. A learned potential (PET-OMat) chose its cut and starting positions, from which r²SCAN relaxed it, with its middle held.", "The values leave out spin–orbit coupling.", "The remaining notes are on the crystal's structure and ground state.", "A real form can lie above another if it is made at high pressure or temperature. DFT can also misrank two forms, as r²SCAN puts rutile above anatase, and hcp Co above bcc.", "The gap of a halide in r²SCAN is typically 25 to 35% too narrow, by our tests."], "caution": "Some of these results are doubtful; see the notes after them.", "structure": {"cell": {"a": 8.703}, "sites": [["Sn", "4a", 0, 0, 0], ["Sn", "4b", 0.5, 0.5, 0.5], ["F", "24e", 0.2273, 0, 0]], "relaxed_in": "r²SCAN", "starting_structure": "a calculated one from the Materials Project", "slab": {"atoms": 48, "thickness_A": 15.1, "surface_cell": {"a": 6.15, "b": 10.66, "gamma": 90.0}}}, "values": {"surface_energy_J_per_m2": null, "ionisation_energy_eV": null, "electron_affinity_eV": null}, "ground_state": {"method": "r²SCAN", "program": "dft", "energy_above_hull_meV_per_atom": 36, "magnetic_order": "none"}, "notes_on_the_results": {"notes": ["More than 3.5 Å below the face, neighbouring atoms move 2.1 Å against each other as the slab relaxes, so it may no longer be a piece of this crystal. So its figures are unreliable, and none is given as a value.", "The remaining notes are on the crystal's structure and ground state.", "The crystal lies 36 meV per atom above another structure of this formula, one built by analogy with a form of SnGeF₆, in space group C2/c."], "on_the_method": {"known_error": "None applies, since it gives no value."}}, "run_times": {"this_property": ["The learned potential PET-OMat, first guess at the structure, which DFT may not use (8 atoms): 8 s on 4 vCPUs (Intel Xeon).", "The learned potential PET-OMat, screening and relaxations of candidate slabs, 3 runs (at most 128 atoms): from 84 s (1 face) to 4.7 min (7 faces) on 16 vCPUs, summing to 8.1 min.", "r²SCAN relaxation in a fixed cell (24 atoms, 9 k-points, cell with vacuum, 7 steps): 31 s on 4 vCPUs (Intel Xeon 6975P-C).", "r²SCAN relaxation in a fixed cell, 3 runs (cell with vacuum): from 7 s (40 atoms, 9 k-points, 7 steps) to 46 s (48 atoms, 6 k-points, 10 steps) on 16 vCPUs, summing to 63 s.", "r²SCAN single point (24 atoms, 16 k-points, cell with vacuum): 3 s on one H100 GPU.", "r²SCAN single point, 6 runs: from 6 s (8 atoms, 96 k-points) to 60 s (40 atoms, 16 k-points, cell with vacuum) on 4 vCPUs, summing to 2.4 min.", "r²SCAN single point (48 atoms, 8 k-points, cell with vacuum): 20 s on 16 vCPUs (Intel Xeon).", "r²SCAN single point with band energies (40 atoms, 16 k-points, bands at 10 k-points, cell with vacuum): 27 s on 16 vCPUs (Intel Xeon).", "r²SCAN single point with band energies, 2 runs (8 atoms, bands at 1 k-point): 5 s (3×3×3 k-mesh) and 6 s (4×4×4 k-mesh) on 4 vCPUs (Intel Xeon).", "HSE06 single point with band energies, 2 runs (8 atoms, 3×3×3 k-mesh, bands at 2 k-points): 6 to 7 s each on 16 vCPUs (AMD EPYC).", "HSE06 single point (24 atoms, 4 k-points, cell with vacuum): 17 s on 16 vCPUs (Intel Xeon).", "Together these used 3.0 vCPU-hours and 3 s of an H100.", "These runs were for 3 cuts of its faces together."]}}